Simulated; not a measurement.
{"fragment": "BH2", "formula": "BH2", "covered_by": "F*, 12 in the cell, or 10.8 a nm²", "face": "Mo(321)", "about": "Part of a network of reactions for the thermal atomic layer deposition of Mo on itself. The slab was cut from the crystal at rev-vdW-DF2's lattice (a = 3.149 Å), and is 8.2 Å thick, with its lowest 45% of atoms held. It has narrow (110) terraces, between close-packed steps. In rev-vdW-DF2's tests of this slab with Cl, CO and an adatom, a finer k-mesh than the energies' moved an energy of adsorption by up to 0.02 eV (0.9%), a wider cell (where the site was the same) by 0.010 eV (0.5%), and more held layers by 0.007 eV (0.4%), where the percentages are of those energies' mean size.", "method": "Plane-wave PAW DFT in our DFT code. rev-vdW-DF2 made the structures and vibrations, from starts that learned potentials proposed, and r²SCAN+rVV10, optB88-vdW and RPBE are single points on those structures. optB88-vdW is close kin to rev-vdW-DF2, so their agreement shows little. RPBE has no dispersion, so it binds large fragments too weakly, to the slab and to each other. A star marks what is adsorbed. Energies are electronic, with no zero-point energy unless they say so. PET-MAD ran with D3 dispersion. The slab is Mo66, with its lowest 30 atoms held, in a cell of 1.11 nm² by 22.5 Å, with a dipole correction. Its k-mesh is 2×2 shifted for structures and 3×3 for energies, which are extrapolated from a Gaussian smearing of 0.2 eV. Each energy had a search for lower electronic states. rev-vdW-DF2's also tested for a magnet, and the other methods have spin only where it found one. In a bond or a structure the slab's atoms are marked (s) and the layer's (l), and z is from the slab's highest atom under the layer alone. Atoms count as bonded within 1.22 times the sum of their covalent radii plus 0.1 Å, and hollows of different stacking aren't told apart. Wavenumbers are with the slab held still, so by the reduced mass the stretch of a bond to one of its atoms is too low, by up to about half where that atom is much the lighter. The layer is held still too, so the stretch of a heavy atom's bond to one of its light atoms can be several times too low. The layer's copies are spectators, and whatever the equation names is added to them. Every structure has that same count, which stay whole on the slab but are arranged anew, and its energy is taken against the layer alone, as its own search arranged it, which needn't be the lowest way. What is added can squeeze the spectators into the rest of a small cell, which can cost more than on a wide face at this coverage. Only a metal atom that is added, bare or in a complex, may bond to spectators, and not if one of its ligands is their like. Any other bond to one counts as another species, and so as another step. Whether such a layer would form, or last at a process's temperature, isn't tested here.", "the_layer_alone_in_rev-vdW-DF2": {"copies_by_their_bonds": {"F to 2 Mo": 6, "F to 3 Mo": 6}}, "known_errors": ["Against 9 binding energies of H, O and small molecules on Ru, Rh and Ir, derived from measurements, the mean absolute error was 0.33 eV (29% of the mean size) in rev-vdW-DF2, 0.49 (43%) in r²SCAN+rVV10, 0.33 (29%) in optB88-vdW and 0.29 (25%) in RPBE. In rev-vdW-DF2, all of them were too strong. RPBE's error is mostly that of NH₃ and two alkanes, which it binds too weakly or not at all. In rev-vdW-DF2, 7 differences between them of over 0.2 eV (0.61 on average) were 25% off, and 100% had the right sign. So rev-vdW-DF2 missed our pass mark (0.2 eV and 25%, with differences under 50% off and 85% right in sign). Trends between faces are barely tested. No measured case had a halogen, a precursor or a large ligand, or was on Mo or a compound.", "That check is of clean faces. Among spectators only two values were checked, water's binding among O on Ru and CO's barrier to burning among O on Rh (with 0.44 of a layer, against the measured 0.5), and the mean absolute error was 0.18 eV (20% of the mean size) in rev-vdW-DF2, 0.33 (37%) in r²SCAN+rVV10, 0.18 (21%) in optB88-vdW and 0.27 (30%) in RPBE. These are too few for a pass.", "A lower arrangement may exist. A fragment that is no step's reactant has seldom had such a start.", "Of 161 random states and tops on covered faces, a search twice as long from another seed found one lower by over 0.1 eV for 29 (18%), by 1.12 eV at most, and only a higher one for 25. It found one for 1 of the 2 that had none.", "In 14 random cases with no spin in the narrower cells, VASP's r²SCAN+rVV10 gave the saddles' heights over their two ends within 0.008 eV of this program's on average (1.0% of their mean size), and 0.04 eV at worst."], "search": "The learned potential PET-MAD relaxed 68 starts, and then 48 changes to the lowest. Some were set aside, as it bonded to a spectator (15 starts); a spectator rose out of contact with the slab (2 starts). Another learned potential relaxed the lowest again. DFT relaxed 5 of the proposed structures.", "reaction": "BH3(g) → BH2* + 0.5 H2(g)", "its_energy_eV": {"covered": {"rev-vdW-DF2": -1.43, "r²SCAN+rVV10": -1.47, "optB88-vdW": -1.18, "RPBE": -0.95, "range": "0.52 eV, 41% of their mean size (0.29 eV without RPBE)", "signs": "agree"}, "clean": {"rev-vdW-DF2": -2.75, "r²SCAN+rVV10": -2.96, "optB88-vdW": -2.54, "RPBE": -2.3}}, "rise_from_the_clean_face_eV": {"rev-vdW-DF2": 1.32, "r²SCAN+rVV10": 1.49, "optB88-vdW": 1.36, "RPBE": 1.36, "range": "0.17 eV, 12% of their mean size (0.17 eV without RPBE)", "signs": "agree"}, "in_rev-vdW-DF2": {"bonded": "B to 4 Mo; H to 1 Mo", "bonded_on_the_clean_face": "B to 4 Mo; H to 1 Mo (×2)", "bonds_to_the_slab_Å": {"B1–Mo(s)": [2.27, 2.28, 2.3, 2.37], "H2–Mo(s)": [1.85]}, "own_bonds_Å": {"B1–H2": 1.35, "B1–H3": 1.21}, "bader_charge_e": -0.63, "bader_charges_e": {"B1": 0.27, "H2": -0.43, "H3": -0.47}, "work_function_eV": {"the_layer_alone": 5.56, "with_it": 5.91}, "wavenumbers_cm-1": "335 457 499 556 627 681 1382 1569 2505", "to_the_nearest_spectators_Å": ["H2–F(l) 2.70", "B1–F(l) 2.70", "B1–F(l) 2.81"], "structure_Å": "B1 0.00 0.00 0.17; H2 -0.91 0.99 0.22; H3 0.31 -0.06 1.34; Mo(s) 0.75 -1.13 -1.66; Mo(s) -1.27 0.72 -1.57; Mo(s) 1.73 1.32 -0.78; Mo(s) -1.31 -1.88 0.04; F(l) -2.09 3.42 0.34; F(l) 0.87 2.46 0.87; F(l) -2.28 -0.83 1.58"}, "run_times": ["a search for a fragment's layers with the learned potential PET-MAD (92 atoms): 2,393 s on 16 vCPUs (AMD EPYC).", "anneals by molecular dynamics, and relaxations with a learned potential, and not DFT (78 atoms): 131 s on one shared H100.", "relaxations with a learned potential, and not DFT, 2 runs (78 to 81 atoms): 2 s each on one shared H100.", "rev-vdW-DF2 relaxation of a slab in our DFT code, 9 runs (78 to 81 atoms): 60 to 350 s each on 16 vCPUs (AMD EPYC, Intel Xeon).", "rev-vdW-DF2 single point on a slab in our DFT code, with a search for lower electronic states, 4 runs (78 to 81 atoms): 32 to 660 s each on 16 vCPUs (AMD EPYC, Intel Xeon).", "a search for a fragment's poses with the learned potential PET-MAD (69 atoms): 102 s on 16 vCPUs (AMD EPYC).", "a search for a fragment's poses among spectators with the learned potential PET-MAD (81 atoms): 373 s on 16 vCPUs (AMD EPYC).", "r²SCAN+rVV10 single point on a slab in our DFT code, with a search for lower electronic states, 2 runs (78 to 81 atoms): 165 to 258 s each on 16 vCPUs (AMD EPYC, Intel Xeon).", "optB88-vdW single point on a slab in our DFT code, with a search for lower electronic states, 2 runs (78 to 81 atoms): 63 to 83 s each on 16 vCPUs (AMD EPYC).", "RPBE single point on a slab in our DFT code, with a search for lower electronic states, 2 runs (78 to 81 atoms): 59 to 112 s each on 16 vCPUs (AMD EPYC, Intel Xeon).", "rev-vdW-DF2 force constants of an adsorbate by finite differences in our DFT code (81 atoms): 401 s on 16 vCPUs (Intel Xeon)."]}